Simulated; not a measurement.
{"defect": "a vacancy of N", "place": "1.8 Å into the amorphous Si₃N₄ from interface 2, amorphous Si₃N₄ over amorphous Al₂O₃", "stack": "amorphous Al₂O₃ on amorphous Si₃N₄", "series": ["the N vacancy in a stack of amorphous Al₂O₃ on amorphous Si₃N₄, by its depth at interface 2, amorphous Si₃N₄ over amorphous Al₂O₃"], "model": "The clean cell has 256 atoms and is 11.0 × 11.0 Å in the plane. It repeats 12 Å of amorphous Si₃N₄ and 11 Å of amorphous Al₂O₃, with no vacuum. The periodic stack has 12 Å of amorphous Si₃N₄ and 11 Å of amorphous Al₂O₃, with two abrupt interfaces and no hydrogen. Both glasses were melted and quenched together, with walls to keep their atoms from mixing, on the learned potential NEP89, and then annealed on the learned potential PET-MAD, while a restraint kept the layers from polarising along the normal. This one was chosen from 8 that r²SCAN relaxed, by their energies, gaps, built-in fields and odd coordinations. r²SCAN aged it by keeping whichever of 280 local disturbances lowered it, and relaxed its atoms and its period at a fixed area. It keeps a mean in-plane compression of 3 GPa, the interfaces' own included. The disorder of so small a cell leaves a built-in field of about 0.4 V/nm in the amorphous Si₃N₄ and 0.8 V/nm in the amorphous Al₂O₃, in r²SCAN. It is one model of many possible local structures. Its offsets depend much on the model, and shouldn't be taken for a real stack's. It puts Al₂O₃'s conduction edge over 1 eV under Si₃N₄'s, where this study's stacks of each on Si imply about 0.3 eV.", "method": "Plane-wave PAW DFT in our DFT code, with waves that fade out about a cutoff of 510 eV and end at 561, the one k-point (¼, ¼, ¼) and 0.01 eV of Gaussian smearing. The meta-GGA r²SCAN and the screened hybrid HSE06 each relaxed all the atoms, at a fixed lattice. The learned potential PET-MAD, which knows no charge, relaxed 72 starts near this site and proposed 24 forms. Rough neutral single points, and then the relaxed states' orbitals, suggested which charges could be stable with the Fermi level between about -1.6 and 4.4 eV on HSE06's scale below. No charge past ±4 was tried, nor past ±2 in a cell that differs from the clean one only by an O atom or an added H. r²SCAN relaxed the likeliest forms, and some that were built by rule, with the charge +3, +2, +1, 0, −1, −2 or −3. In each charge that it held, it also relaxed any new form among the lowest two that another learned potential found from those forms and 32 or more distortions. That search had two rounds, whose starts and forms are counted together, repeats included. The second had more and other distortions, and handed up to twice as many forms to r²SCAN. HSE06 relaxed the lowest of them and further starts, with the charge +3, +2, +1, 0 or −1. Each charge's lowest state was then solved again, in every functional, with a free spin and a search for lower electronic states. A charge counts only if it stays at the defect. Its periodic images are removed by this study's own solution of Komsa and Pasquarello's model, with a Gaussian charge and a fitted dipole between layers of calculated permittivity, lined up at the far atoms. As a check, HSE06 relaxed each state again in a cell of twice the area, without that search. A layer's band edges are calculated apart, in the same functional on a k-mesh, and lined up by the potential at its inner atoms. They are the bulk material's, and lack a thin layer's confinement, though a monolayer's are those of the lone sheet. A crystal's have r²SCAN's shift from spin–orbit coupling, which nothing else has, and a glass's lie in the tails of its bands. No energy has vibrations or temperature.", "known_errors": "Against 10 measured levels of dangling bonds at Si and SiC under SiO₂, HSE06 was 0.58 eV off on average (28% of the gap). That failed our check, as it did no better between like cases than predicting no change. On Si its +1/0 levels were on average 0.31 eV too low (28%), and its 0/−1 levels 0.13 eV too high (12%). On SiC those of a C adatom over a second-layer C, which may not be the measured centre, were 2.01 eV too high (62%). Against 46 measured levels of main-group defects in bulk crystals, placed in the middle of such stacks' channels, HSE06 gave a value for 43, and was 0.13 eV off on average (7% of the gap). That missed our marks, but beat predicting no change between like cases. Against 24 measured levels of transition metals placed likewise, HSE06 was 0.18 eV off on average (13% of the gap). That passed our check. Against 9 measured levels in insulators, which are less surely assigned, HSE06 gave a value for 7, and was 0.54 eV off on average (8% of the insulator's calculated gap), mostly too low. That missed our marks, but beat predicting no change between like cases. Against 36 measured valence offsets at insulators, HSE06 was 0.73 eV off on average (36% of their size), mostly too low. That missed our marks, but beat predicting no change between like cases. HSE06's isotropic hyperfine couplings were a median of 22% from 9 measured ones. That missed our marks, but beat predicting no change between like cases. This stack's HSE06 barrier for electrons from amorphous Si₃N₄ into amorphous Al₂O₃, as a mean over its interfaces, is 1.60 eV (29% of the latter layer's calculated gap) under the difference of their measured barriers on Si, and has the opposite sign, so which side's band edge is the higher is probably wrong here. At the nitride's K centre (a dangling bond on Si with three N behind it), HSE06 had the neutral's spin on that Si, as measured, at 6 of 6 sites, and the measured negative U at 2 of 6 sites (with no value at 1). The mean of its two levels was 1.22 eV too low (27% of the gap). This is no independent check. A 4×4 k-mesh moved r²SCAN's formation energies of seven defects by up to 0.03 eV (about 1%) in a stack on Si that is 12 Å wide, and a Si vacancy's by 0.18 eV (about 5%) in one of 11 Å. The search for forms had one round unless the method says two, and it can miss a lower one, above all in a glass. After one round, a harder search put some charge over 0.1 eV lower in r²SCAN in 18 of 70 random defects, by 0.55 eV on average (19% of those formation energies) and up to 1.3. After two, a third round did so in 8 of 50 others, by 0.47 eV on average (23% of those formation energies) and up to 1.0. A state with fewer than two unpaired electrons had our DFT code's light search for lower electronic states, and its standard one lowered none of 180 such states. In 139 defects, VASP's r²SCAN levels on the same structures differed by 0.02 eV on average (0.8% of the first layer's HSE06 gap).", "notes": ["A level within about 1 eV of an edge of amorphous Si₃N₄ may be that of a carrier which the glass traps by itself, beside the defect.", "In HSE06 the conduction band of amorphous Al₂O₃ reaches into the gap of amorphous Si₃N₄, to 3.30 eV, so a level or a Fermi level over that lies in that band."], "conventions": "Edges, levels and orbitals count from each functional's own valence edge of amorphous Si₃N₄, where that layer comes nearest to the defect. A formation energy has the Fermi level there, and exchanges atoms with N₂ molecules. Atoms keep their numbers in the clean stack. The near atoms' places count from the defect's centre, with z across the layers. Each is at its periodic image nearest that, so a bond may cross the cell's edge. An IAO charge is an atom's charge in our DFT code's intrinsic atomic orbitals. A distortion includes any shift of whole layers against each other, which so small a cell can exaggerate.", "the_site_in_the_clean_stack_in_HSE06": {"atoms": [{"atom": "N111", "bonds_angstrom": ["Si 1.685", "Si 1.693", "Si 1.721"], "bond_angles_degrees": [112.9, 117.0, 127.5], "iao_charge": -1.15}], "distances_between_its_neighbours_angstrom": [2.82, 2.9, 3.06]}, "band_edges_eV": {"HSE06": {"amorphous Si₃N₄": {"valence": 0.0, "conduction": 4.44}, "amorphous Al₂O₃": {"valence": -2.14, "conduction": 3.3}}, "HISS": {"amorphous Si₃N₄": {"valence": 0.0, "conduction": 5.27}, "amorphous Al₂O₃": {"valence": -2.34, "conduction": 4.17}}, "TASK": {"amorphous Si₃N₄": {"valence": 0.0, "conduction": 4.51}, "amorphous Al₂O₃": {"valence": -2.09, "conduction": 4.03}}, "r²SCAN": {"amorphous Si₃N₄": {"valence": 0.0, "conduction": 3.55}, "amorphous Al₂O₃": {"valence": -1.91, "conduction": 2.46}}}, "lowest held charges as the Fermi level rises through the gap of amorphous Si₃N₄": {"HSE06": ["+3", "+1", "0", "−1"], "HISS": ["+3", "+1", "0", "−1"], "TASK": ["+3", "+1", "0", "−1"], "r²SCAN": ["+3", "+1", "0", "−1"]}, "charge_transition_levels": [{"charges": "+3/+2", "eV": {"HSE06": 1.31, "HISS": 1.84, "TASK": 0.87, "r²SCAN": 0.63}, "against amorphous Si₃N₄": {"in the gap": ["HSE06", "HISS", "TASK", "r²SCAN"]}, "in_HSE06": {"both_charges_can_be_the_lowest": false, "mass_weighted_distortion_angstrom_root_u": 3.2, "from the edges of amorphous Si₃N₄, eV": {"over_valence": 1.31, "under_conduction": 3.13}, "from the edges of amorphous Al₂O₃, eV": {"over_valence": 3.45, "under_conduction": 1.99}, "at the fixed atoms of charge +3": {"vertical_level_eV": 3.15, "relaxation_energy_eV": 1.84}, "at the fixed atoms of charge +2": {"vertical_level_eV": -0.33, "relaxation_energy_eV": 1.65}, "eV in a cell of twice the area": 1.23}}, {"charges": "+3/+1", "eV": {"HSE06": 0.9, "HISS": 1.42, "TASK": 0.49, "r²SCAN": 0.29}, "against amorphous Si₃N₄": {"in the gap": ["HSE06", "HISS", "TASK", "r²SCAN"]}, "in_HSE06": {"both_charges_can_be_the_lowest": true, "mass_weighted_distortion_angstrom_root_u": 6.7, "note": "The two charges differ in their bonds, so the distortion and any relaxation energy include that rebonding, which may have a barrier.", "from the edges of amorphous Si₃N₄, eV": {"over_valence": 0.9, "under_conduction": 3.54}, "from the edges of amorphous Al₂O₃, eV": {"over_valence": 3.04, "under_conduction": 2.4}, "eV in a cell of twice the area": 0.86}}, {"charges": "+2/+1", "eV": {"HSE06": 0.49, "HISS": 1.0, "TASK": 0.12, "r²SCAN": -0.06}, "against amorphous Si₃N₄": {"in the gap": ["HSE06", "HISS", "TASK"], "under the valence edge": ["r²SCAN"]}, "in_HSE06": {"both_charges_can_be_the_lowest": false, "mass_weighted_distortion_angstrom_root_u": 5.2, "note": "The two charges differ in their bonds, so the distortion and any relaxation energy include that rebonding, which may have a barrier.", "from the edges of amorphous Si₃N₄, eV": {"over_valence": 0.49, "under_conduction": 3.95}, "from the edges of amorphous Al₂O₃, eV": {"over_valence": 2.63, "under_conduction": 2.81}, "at the fixed atoms of charge +2": {"vertical_level_eV": 2.9, "relaxation_energy_eV": 2.41}, "eV in a cell of twice the area": 0.49}}, {"charges": "+1/0", "eV": {"HSE06": 2.84, "HISS": 3.31, "TASK": 2.4, "r²SCAN": 2.12}, "against amorphous Si₃N₄": {"in the gap": ["HSE06", "HISS", "TASK", "r²SCAN"]}, "in_HSE06": {"both_charges_can_be_the_lowest": true, "mass_weighted_distortion_angstrom_root_u": 4.7, "note": "The two charges differ in their bonds, so the distortion and any relaxation energy include that rebonding, which may have a barrier.", "from the edges of amorphous Si₃N₄, eV": {"over_valence": 2.84, "under_conduction": 1.6}, "from the edges of amorphous Al₂O₃, eV": {"over_valence": 4.98, "under_conduction": 0.46}, "at the fixed atoms of charge 0": {"vertical_level_eV": 1.14, "relaxation_energy_eV": 1.71}, "eV in a cell of twice the area": 2.8}}, {"charges": "0/−1", "eV": {"HSE06": 2.92, "HISS": 3.47, "TASK": 2.65, "r²SCAN": 2.35}, "against amorphous Si₃N₄": {"in the gap": ["HSE06", "HISS", "TASK", "r²SCAN"]}, "in_HSE06": {"both_charges_can_be_the_lowest": true, "mass_weighted_distortion_angstrom_root_u": 2.4, "from the edges of amorphous Si₃N₄, eV": {"over_valence": 2.92, "under_conduction": 1.52}, "from the edges of amorphous Al₂O₃, eV": {"over_valence": 5.06, "under_conduction": 0.38}, "at the fixed atoms of charge 0": {"vertical_level_eV": 3.77}, "at the fixed atoms of charge −1": {"vertical_level_eV": 1.81, "relaxation_energy_eV": 1.11}, "eV in a cell of twice the area": 2.94}}], "U = E(q+1) + E(q−1) − 2E(q), in eV, by q": {"+2": {"HSE06": -0.82, "HISS": -0.84, "TASK": -0.76, "r²SCAN": -0.69}, "+1": {"HSE06": 2.35, "HISS": 2.32, "TASK": 2.29, "r²SCAN": 2.17}, "0": {"HSE06": 0.08, "HISS": 0.16, "TASK": 0.25, "r²SCAN": 0.23}}, "charge_states": [{"charge": "+3", "formation_energy_eV": {"HSE06": -0.78, "HISS": -1.89, "r²SCAN": 1.25}, "in_HSE06": {"net_spin_moment_mu_B": 0, "atoms": [{"atom": "Si32", "bonds_angstrom": {"O182": 1.615, "N126": 1.701, "N96": 1.73, "N106": 1.884}, "bond_angles_degrees": [87.7, 102.5, 107.5, 108.1, 116.4, 128.3], "iao_charge": 1.52, "iao_charge_in_the_clean_stack": 1.54}, {"atom": "Si41", "bonds_angstrom": {"O209": 1.624, "N81": 1.633, "N97": 1.645}, "bond_angles_degrees": [117.2, 120.2, 122.0], "iao_charge": 1.62, "iao_charge_in_the_clean_stack": 1.57}, {"atom": "Si10", "bonds_angstrom": {"N116": 1.661, "N89": 1.735, "N114": 1.743, "N121": 1.781}, "bond_angles_degrees": [88.2, 99.1, 105.7, 105.8, 114.7, 140.9], "iao_charge": 1.49, "iao_charge_in_the_clean_stack": 1.48}], "distances_across_the_defect_angstrom": {"Si32–Si41": 3.61, "Si32–Si10": 3.77, "Si41–Si10": 3.97}, "new_bonds_angstrom": {"Si10–N121": 1.78, "Si32–N106": 1.88}, "largest_move_of_a_host_atom_angstrom": {"within 5 Å": 0.51, "beyond": 0.18}, "localised_orbitals": [{"eV": 2.84, "spin": "both", "filling": 0.0, "share_on_the_near_atoms": 0.76, "largest_shares": {"Si41": 0.27, "Si10": 0.07, "N81": 0.07, "N126": 0.07}}], "included_correction_for_periodic_images_eV": 1.03, "near_atoms_angstrom": {"Si32": [1.84, -1.17, 0.18], "Si41": [-0.28, 0.71, -2.06], "Si10": [-1.54, -0.26, 1.58], "N126": [0.6, -2.12, -0.5], "N114": [-1.89, 1.22, 0.72], "O182": [2.39, 0.05, -0.72], "N97": [0.46, 2.09, -1.56], "N89": [-1.3, -1.95, 1.29], "N116": [-0.45, 0.15, 2.77], "N81": [-1.91, 0.55, -2.06], "O209": [0.65, -0.43, -2.75], "N96": [2.06, -0.74, 1.84], "Si5": [-2.85, 1.13, -0.72], "Si45": [-0.24, -3.16, 0.67], "Si33": [1.17, -0.08, 3.18], "Al131": [0.96, -2.27, -2.39], "Al141": [2.83, 1.81, -0.79], "N121": [-3.17, -0.64, 2.17], "N106": [3.24, -2.41, 0.4]}}, "change of HSE06's formation energy in a cell of twice the area, eV": 0.12, "higher_forms_without_the_electronic_search": {"r²SCAN": [{"eV_higher": 0.21, "net_spin_moment_mu_B": 0, "new_bonds_angstrom": {"Si10–N121": 1.79, "Si32–N106": 1.9, "Si41–O244": 1.81, "Al140–O185": 2.12}, "broken_bonds_angstrom": {"Al170–O244": 2.62}}, {"eV_higher": 0.75, "net_spin_moment_mu_B": 0, "new_bonds_angstrom": {"Si10–N121": 1.8, "Si32–N106": 1.98, "Si41–O182": 1.68}, "broken_bonds_angstrom": {"Al141–O182": 3.1}}]}}, {"charge": "+2", "formation_energy_eV": {"HSE06": 0.53, "HISS": -0.05, "r²SCAN": 1.88}, "in_HSE06": {"net_spin_moment_mu_B": 1, "atoms": [{"atom": "Si32", "bonds_angstrom": {"O182": 1.617, "N126": 1.709, "N96": 1.737, "N106": 1.92}, "bond_angles_degrees": [86.4, 97.9, 103.9, 106.8, 121.2, 128.7], "iao_charge": 1.49, "iao_charge_in_the_clean_stack": 1.54}, {"atom": "Si41", "bonds_angstrom": {"N81": 1.705, "O209": 1.714, "N97": 1.731}, "bond_angles_degrees": [109.9, 112.5, 113.0], "iao_charge": 1.22, "iao_charge_in_the_clean_stack": 1.57}, {"atom": "Si10", "bonds_angstrom": {"N116": 1.668, "N114": 1.741, "N89": 1.744, "N121": 1.812}, "bond_angles_degrees": [87.2, 97.2, 104.7, 106.2, 111.6, 144.5], "iao_charge": 1.46, "iao_charge_in_the_clean_stack": 1.48}], "distances_across_the_defect_angstrom": {"Si32–Si41": 3.16, "Si41–Si10": 3.48, "Si32–Si10": 3.68}, "new_bonds_angstrom": {"Si10–N121": 1.81, "Si32–N106": 1.92}, "largest_move_of_a_host_atom_angstrom": {"within 5 Å": 0.47, "beyond": 0.19}, "hirshfeld_spins": {"Si41": 0.45, "N81": 0.08}, "hyperfine_couplings_MHz": [{"atom": "Si41", "isotope": "Si-29", "isotropic": -705.8, "principal_values": [-804.7, -656.9, -655.8]}, {"atom": "N97", "isotope": "N-14", "isotropic": 24.5, "principal_values": [21.8, 21.9, 29.8]}, {"atom": "N81", "isotope": "N-14", "isotropic": 15.7, "principal_values": [11.3, 11.6, 24.3]}, {"atom": "N126", "isotope": "N-14", "isotropic": 14.8, "principal_values": [11.1, 11.3, 22.0]}], "localised_orbitals": [{"eV": 0.22, "spin": "up", "filling": 1.0, "share_on_the_near_atoms": 0.9, "largest_shares": {"Si41": 0.4, "N81": 0.11, "N126": 0.1, "N97": 0.07}}, {"eV": 2.61, "spin": "down", "filling": 0.0, "share_on_the_near_atoms": 0.85, "largest_shares": {"Si41": 0.32, "Si10": 0.09, "N126": 0.08, "Si32": 0.07}}], "included_correction_for_periodic_images_eV": 0.47, "near_atoms_angstrom": {"Si41": [-0.21, 0.52, -1.63], "Si32": [1.79, -1.17, 0.16], "Si10": [-1.51, -0.24, 1.52], "N126": [0.64, -2.25, -0.51], "N114": [-1.92, 1.26, 0.73], "O182": [2.44, 0.02, -0.72], "N97": [0.54, 2.07, -1.52], "N89": [-1.28, -1.95, 1.28], "N116": [-0.46, 0.16, 2.76], "N81": [-1.86, 0.6, -2.02], "O209": [0.68, -0.49, -2.7], "N96": [2.03, -0.75, 1.83], "Si5": [-2.86, 1.14, -0.74], "Si45": [-0.24, -3.19, 0.68], "Al141": [2.71, 1.81, -0.83], "Si33": [1.15, -0.09, 3.17], "Al131": [0.96, -2.3, -2.38], "N121": [-3.16, -0.63, 2.14], "N106": [3.23, -2.42, 0.39]}}, "change of HSE06's formation energy in a cell of twice the area, eV": 0.03, "higher_forms_without_the_electronic_search": {"r²SCAN": [{"eV_higher": 0.21, "net_spin_moment_mu_B": 1, "new_bonds_angstrom": {"Si10–O182": 1.95, "Si41–O182": 1.71}, "broken_bonds_angstrom": {"Al141–O182": 3.54}}]}}, {"charge": "+1", "formation_energy_eV": {"HSE06": 1.02, "HISS": 0.94, "r²SCAN": 1.83}, "in_HSE06": {"net_spin_moment_mu_B": 0, "atoms": [{"atom": "Si32", "bonds_angstrom": {"O182": 1.662, "N126": 1.765, "N96": 1.795, "Si41": 2.42}, "bond_angles_degrees": [84.8, 92.9, 99.3, 113.5, 119.0, 146.1], "iao_charge": 1.16, "iao_charge_in_the_clean_stack": 1.54}, {"atom": "Si41", "bonds_angstrom": {"N81": 1.718, "N97": 1.727, "O209": 1.756, "Si32": 2.42}, "bond_angles_degrees": [82.4, 103.7, 108.4, 109.2, 111.7, 136.1], "iao_charge": 1.22, "iao_charge_in_the_clean_stack": 1.57}, {"atom": "Si10", "bonds_angstrom": {"N116": 1.665, "N114": 1.732, "N89": 1.739, "N121": 1.812}, "bond_angles_degrees": [87.7, 97.1, 104.7, 106.3, 111.8, 144.1], "iao_charge": 1.45, "iao_charge_in_the_clean_stack": 1.48}], "distances_across_the_defect_angstrom": {"Si32–Si41": 2.42, "Si32–Si10": 3.17, "Si41–Si10": 3.42}, "new_bonds_angstrom": {"Si10–N121": 1.81, "Si32–Si41": 2.42}, "largest_move_of_a_host_atom_angstrom": {"within 5 Å": 0.46, "beyond": 0.19}, "localised_orbitals": [{"eV": -0.42, "spin": "both", "filling": 1.0, "share_on_the_near_atoms": 0.85, "largest_shares": {"N126": 0.29, "Si41": 0.14, "Si32": 0.14, "O182": 0.06}}, {"eV": 4.07, "spin": "both", "filling": 0.0, "share_on_the_near_atoms": 0.6, "largest_shares": {"Si10": 0.15, "Si32": 0.13, "Si41": 0.09, "Si17": 0.06}}], "included_correction_for_periodic_images_eV": 0.11, "near_atoms_angstrom": {"Si32": [1.24, -0.68, 0.08], "Si41": [-0.14, 0.51, -1.51], "Si10": [-1.54, -0.23, 1.53], "N126": [0.68, -2.26, -0.48], "N114": [-1.94, 1.27, 0.75], "O182": [2.51, 0.05, -0.71], "N89": [-1.3, -1.93, 1.26], "N97": [0.54, 2.1, -1.53], "N96": [1.92, -0.72, 1.74], "N81": [-1.8, 0.53, -1.93], "O209": [0.72, -0.5, -2.66], "N116": [-0.51, 0.15, 2.78], "Si5": [-2.86, 1.12, -0.72], "Si45": [-0.24, -3.16, 0.66], "Si33": [1.12, -0.11, 3.15], "Al131": [1.0, -2.31, -2.3], "Al141": [2.79, 1.82, -0.84], "N121": [-3.2, -0.63, 2.12]}}, "change of HSE06's formation energy in a cell of twice the area, eV": 0.03, "higher_forms_without_the_electronic_search": {"r²SCAN": [{"eV_higher": 0.49, "net_spin_moment_mu_B": 0, "new_bonds_angstrom": {"Si10–O182": 1.86, "Si41–O182": 1.72}, "broken_bonds_angstrom": {"Al141–O182": 3.34}}, {"eV_higher": 0.72, "net_spin_moment_mu_B": 0, "new_bonds_angstrom": {"Si32–N106": 1.94}}, {"eV_higher": 1.37, "net_spin_moment_mu_B": 0, "new_bonds_angstrom": {"Si10–Si32": 2.34, "Si28–N63": 2.07, "Si41–O244": 1.88, "Al143–O217": 2.21}, "broken_bonds_angstrom": {"Al170–O244": 2.47}}]}}, {"charge": "0", "formation_energy_eV": {"HSE06": 3.86, "HISS": 4.26, "r²SCAN": 3.94}, "in_HSE06": {"net_spin_moment_mu_B": 1, "atoms": [{"atom": "Si32", "bonds_angstrom": {"O182": 1.664, "N126": 1.783, "N96": 1.811, "Si10": 2.344, "Si41": 2.612}, "iao_charge": 1.1, "iao_charge_in_the_clean_stack": 1.54}, {"atom": "Si41", "bonds_angstrom": {"N81": 1.713, "N97": 1.731, "O209": 1.743, "Si32": 2.612}, "bond_angles_degrees": [86.3, 99.7, 111.3, 112.2, 112.7, 132.1], "iao_charge": 1.2, "iao_charge_in_the_clean_stack": 1.57}, {"atom": "Si10", "bonds_angstrom": {"N116": 1.682, "N114": 1.778, "N89": 1.791, "Si32": 2.344}, "bond_angles_degrees": [89.0, 99.6, 102.3, 106.0, 120.3, 134.0], "iao_charge": 1.14, "iao_charge_in_the_clean_stack": 1.48}], "distances_across_the_defect_angstrom": {"Si32–Si10": 2.34, "Si32–Si41": 2.61, "Si41–Si10": 3.09}, "new_bonds_angstrom": {"Si10–Si32": 2.34}, "largest_move_of_a_host_atom_angstrom": {"within 5 Å": 0.38, "beyond": 0.08}, "hirshfeld_spins": {"Si41": 0.32, "Si32": 0.16, "Si10": 0.12, "N81": 0.06}, "hyperfine_couplings_MHz": [{"atom": "Si41", "isotope": "Si-29", "isotropic": -767.8, "principal_values": [-859.1, -722.3, -722.1]}, {"atom": "Si10", "isotope": "Si-29", "isotropic": -147.2, "principal_values": [-181.0, -131.5, -129.1]}, {"atom": "O209", "isotope": "O-17", "isotropic": -49.2, "principal_values": [-64.3, -42.0, -41.4]}, {"atom": "Si32", "isotope": "Si-29", "isotropic": -11.6, "principal_values": [-39.9, -0.3, 5.5]}], "localised_orbitals": [{"eV": 1.61, "spin": "up", "filling": 1.0, "share_on_the_near_atoms": 0.9, "largest_shares": {"Si41": 0.29, "Si32": 0.15, "Si10": 0.12, "N81": 0.07}}, {"eV": 3.63, "spin": "down", "filling": 0.0, "share_on_the_near_atoms": 0.75, "largest_shares": {"Si41": 0.26, "Si32": 0.13, "Si10": 0.1, "N81": 0.05}}], "included_correction_for_periodic_images_eV": 0.0, "near_atoms_angstrom": {"Si32": [1.12, -0.66, 0.25], "Si10": [-0.96, -0.19, 1.24], "Si41": [-0.2, 0.51, -1.68], "N114": [-1.9, 1.22, 0.71], "O182": [2.29, 0.11, -0.64], "N126": [0.66, -2.25, -0.42], "N97": [0.49, 2.1, -1.57], "N89": [-1.28, -1.95, 1.32], "N96": [1.99, -0.73, 1.84], "N81": [-1.87, 0.58, -2.05], "N116": [-0.45, 0.15, 2.81], "O209": [0.7, -0.52, -2.76], "Si5": [-2.85, 1.12, -0.74], "Si45": [-0.26, -3.19, 0.71], "Al131": [0.97, -2.29, -2.21], "Al141": [2.73, 1.82, -0.81], "Si33": [1.16, -0.11, 3.22]}}, "change of HSE06's formation energy in a cell of twice the area, eV": -0.01, "higher_forms_without_the_electronic_search": {"r²SCAN": [{"eV_higher": 0.72, "net_spin_moment_mu_B": 1, "new_bonds_angstrom": {"Si10–Si32": 2.34}}]}}, {"charge": "−1", "formation_energy_eV": {"HSE06": 6.79, "HISS": 7.73, "r²SCAN": 6.29}, "in_HSE06": {"net_spin_moment_mu_B": 0, "atoms": [{"atom": "Si32", "bonds_angstrom": {"O182": 1.721, "N126": 1.827, "N96": 1.974, "Si10": 2.261, "Si41": 2.338}, "iao_charge": 0.92, "iao_charge_in_the_clean_stack": 1.54}, {"atom": "Si41", "bonds_angstrom": {"N81": 1.751, "N97": 1.769, "O209": 1.796, "Si32": 2.338}, "bond_angles_degrees": [92.1, 102.5, 107.8, 110.6, 111.8, 130.8], "iao_charge": 1.03, "iao_charge_in_the_clean_stack": 1.57}, {"atom": "Si10", "bonds_angstrom": {"N116": 1.676, "N89": 1.807, "N114": 1.811, "Si32": 2.261}, "bond_angles_degrees": [93.7, 102.3, 105.2, 105.9, 113.4, 133.4], "iao_charge": 1.08, "iao_charge_in_the_clean_stack": 1.48}], "distances_across_the_defect_angstrom": {"Si32–Si10": 2.26, "Si32–Si41": 2.34, "Si41–Si10": 3.15}, "new_bonds_angstrom": {"Si10–Si32": 2.26, "Si32–Si41": 2.34}, "largest_move_of_a_host_atom_angstrom": {"within 5 Å": 0.57, "beyond": 0.17}, "localised_orbitals": [{"eV": 2.29, "spin": "both", "filling": 1.0, "share_on_the_near_atoms": 0.9, "largest_shares": {"Si41": 0.24, "Si32": 0.19, "Si10": 0.15, "O182": 0.04}}], "included_correction_for_periodic_images_eV": 0.1, "near_atoms_angstrom": {"Si32": [0.96, -0.56, 0.14], "Si10": [-0.95, -0.24, 1.31], "Si41": [-0.14, 0.46, -1.65], "N114": [-1.91, 1.18, 0.75], "N126": [0.59, -2.27, -0.41], "O182": [2.36, 0.11, -0.59], "N97": [0.51, 2.11, -1.6], "N96": [1.96, -0.7, 1.84], "N89": [-1.31, -2.01, 1.44], "N81": [-1.84, 0.57, -2.04], "N116": [-0.47, 0.14, 2.88], "O209": [0.72, -0.56, -2.85], "Si5": [-2.83, 1.09, -0.73], "Al131": [0.94, -2.28, -2.17], "Si45": [-0.27, -3.2, 0.76], "Al141": [2.73, 1.82, -0.82], "Si33": [1.15, -0.12, 3.21]}}, "change of HSE06's formation energy in a cell of twice the area, eV": 0.01}], "to_add_to_HSE06's_formation_energies_eV": {"with N from amorphous Si₃N₄ that is in equilibrium with the element Si": -1.57}, "charges_tried_and_not_held": {"r²SCAN": {"−2": "the charge or a change of bonds went elsewhere in the stack", "−3": "the charge or a change of bonds went elsewhere in the stack"}}, "agreement_of_the_functionals": {"formation_energies_of_one_sign": "3 of 5"}, "run_times": ["r²SCAN relaxation in our DFT code (256 atoms): 40 s on 16 vCPUs (AMD EPYC).", "search of the defect's forms with the learned potential PET-MAD, 2 runs (255 atoms): 355 to 393 s each on 16 vCPUs (AMD EPYC, Intel Xeon).", "r²SCAN single point with a search for lower states in our DFT code (256 atoms): 75 s on 16 vCPUs (AMD EPYC).", "r²SCAN rough single points on the proposed forms in our DFT code, 6 runs (255 atoms): 71 to 243 s each on 16 vCPUs (AMD EPYC, AMD EPYC 9755, Intel Xeon, Intel Xeon 6975P-C).", "r²SCAN relaxation in our DFT code, 29 runs (255 atoms): 9 to 19 s each on one H100.", "relaxations with a learned potential, and not DFT, 10 runs (255 atoms): 8 to 25 s each on one shared H100.", "r²SCAN single point with a search for lower states in our DFT code, 5 runs (255 atoms): 10 to 13 s each on one H100.", "HSE06 relaxation in our DFT code (256 atoms): 243 s on 16 vCPUs (AMD EPYC).", "HSE06 single point with a search for lower states in our DFT code (256 atoms): 25 s on one H200.", "HSE06 relaxation in our DFT code, 10 runs (255 to 511 atoms): 13 to 61 s each on one H100.", "HSE06 single point with a search for lower states in our DFT code, 11 runs (255 atoms): 25 to 47 s each on one H100.", "HISS single point with a search for lower states in our DFT code, 5 runs (255 atoms): 39 to 40 s each on one H100.", "HISS single point with a search for lower states in our DFT code (256 atoms): 45 s on one H200.", "TASK single point with a search for lower states in our DFT code, 5 runs (255 atoms): 10 to 12 s each on one H100.", "TASK single point with a search for lower states in our DFT code (256 atoms): 76 s on 16 vCPUs (AMD EPYC).", "HSE06 relaxation in our DFT code (512 atoms): 19 s on one H200."]}